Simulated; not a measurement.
{"material": "amorphous SiO₂/largely crystalline HfO₂ with an oxide layer of 50% Be and 50% V, at 10.9×10¹⁴ cations/cm²", "family": "thinner and thicker dipole layers between amorphous silica and largely crystalline hafnia", "design": {"dopant": "V", "codopant": "Be", "share": 50, "cations": 12}, "added_cations_1e14_per_cm2": {"Be": 5.44, "V": 5.44}, "method": "Learned potentials made this structure. NEP89 quenched the two films, and PET-MAD relaxed them, and then, with every mass set to 25 u, melted the middle of the stack at 5000 K, held it at 3200 K for 4.5 ps, cooled it to 1400 K in 9 ps and then to 100 K, and relaxed it. r²SCAN at 500 eV (PAW, Γ point, dipole correction) then relaxed it for up to 12 steps, towards 0.12 eV/Å. Atoms tagged 0 stayed where the potentials put them, and those tagged 2 moved as one body. The undoped stacks' and crystalline oxides' values were calculated beforehand in the DFT code, with the same PAW files. A threshold shift is the vacuum step of a blank, which is the same stack with a layer of HfO₂, less this stack's. The blank's layer has as many cations as this one. What HSE06 adds to the blank is taken from a blank with eight. No cell was tested for whether bonds still join the silica to the hafnia.", "check_against_measurements": "At this dose the method failed its check. With La, Al and Y, mean shifts from the blank were 0.37 V off, where predicting no shift gives 0.29, though the three came out in the measured order. From the stack with no layer, which wasn't the check's zero, they were 0.20 V off. The measured values were interpolated or scaled from other doses, and the other elements and quantities are unchecked at this one. No measured shift was compared for Be. No measured shift was compared for V.", "limits": "There is no silicon channel, gate metal or fixed charge, and the layer was put at the interface by hand. The potentials have no explicit long-range electrostatics. PET-MAD's energies favour large dipoles more than r²SCAN's do, so it probably exaggerates differences between layers. The slab's free faces can set its gap. The melt's height is fixed by an assumed volume for each oxide, which the added thickness mostly repeats.", "note": "This is one small glass. Its step scatters from glass to glass by 0.6 to 1.2 V, depending on the layer, so only the mean of many is a prediction. A state's shares are as the DFT code divides it among the atoms, and another division would give other shares.", "zero_of_the_shifts": "The blank only adds HfO₂ to HfO₂, which should shift nothing, yet its vacuum step lies 0.41 ± 0.05 V from that of the stack with no layer, for an unknown cause. So the zero of these shifts is unsure by about that much, and those from the blank were mostly more negative than the measured ones. This layer's mean shift is negative from the blank and positive from the stack with no layer, so the calculation doesn't show which way it moves a threshold.", "threshold_shift_of_all_cells_V": {"mean": -0.042, "standard_error": 0.078, "cells": 124, "mean_from_the_stack_with_no_layer": 0.357}, "r2SCAN": {"vacuum_step_hafnia_less_silica_eV": -2.171, "slab_gap_eV": 1.093, "highest_filled_state_shares": {"Si": 0.06, "O": 0.93, "Hf": 0.0, "Be": 0.01, "V": 0.0}, "lowest_empty_state_shares": {"Si": 0.0, "O": 0.25, "Hf": 0.01, "Be": 0.01, "V": 0.73}, "threshold_shift_V": 0.349, "largest_force_left_eV_per_angstrom": 0.094, "dopants": {"Be": {"effective_coordination_number": 3.12, "oxygen_bond_angstrom": 1.572, "share_of_its_oxygens_on_Si": 0.53, "share_of_its_oxygens_on_Hf": 0.35}, "V": {"effective_coordination_number": 3.88, "oxygen_bond_angstrom": 1.731, "share_of_its_oxygens_on_Si": 0.09, "share_of_its_oxygens_on_Hf": 0.55}}, "Si_O_Si_bridges": 42, "oxygens_on_one_Si": 12, "O_O_bonds": 0}, "structure_from_the_learned_potentials": {"cell_angstrom": [10.5, 10.5, 30.0], "elements": "Si Si Si O O O O O Si O O O O O O O O O Si O Si O O O Si O O O O O Si O Si O O Si Si O Si Si Si O O O Si O O O Si O O Si O Si Si O O O O O O O O Si O O O Si Si O Si Si Hf O O Hf Hf O Hf O O O O O O Hf O Hf O Hf Hf O O Hf Hf O O O O Hf O O Hf O O O O Hf Hf Hf O Hf O O O O O Hf O O O O O Hf O Hf Hf O Hf O O O Hf O Hf O O O O O Hf O O O Be V V O Be V O O O Be V O V Be O O O O O O O O O Be O O O O Be O V O O", "tags": "101000110010010110110100101010110101100011110110011011010001100101011000122122212221121222221212122211121121112211112121112121221111222221211121111111111111111111111111111111111", "positions_angstrom": [[5.482, 6.62, 10.921], [5.356, 6.507, 5.951], [5.393, 1.922, 9.328], [4.18, 5.397, 5.79], [1.628, 4.806, 5.718], [1.114, 8.47, 7.885], [4.993, 3.13, 10.261], [1.744, 0.881, 10.297], [8.049, 5.33, 6.162], [6.78, 2.412, 8.615], [8.524, 3.101, 19.119], [6.089, 2.103, 6.099], [2.906, 4.525, 8.014], [3.245, 9.301, 11.278], [0.042, 10.028, 6.086], [8.684, 3.123, 11.63], [1.087, 9.577, 15.176], [6.75, 5.894, 5.357], [3.127, 5.558, 9.258], [4.76, 7.291, 12.23], [1.043, 8.726, 6.292], [5.57, 7.871, 9.856], [2.514, 9.02, 5.733], [9.442, 9.755, 8.419], [0.391, 1.559, 9.684], [4.476, 9.098, 7.637], [1.986, 5.991, 13.057], [7.927, 3.803, 6.671], [0.105, 4.762, 11.936], [8.487, 1.21, 6.868], [9.718, 4.029, 10.79], [9.661, 0.954, 10.667], [0.017, 8.71, 9.042], [6.627, 5.565, 11.116], [3.513, 2.834, 6.077], [4.244, 8.794, 12.459], [4.023, 3.146, 12.994], [0.571, 7.324, 5.632], [4.574, 1.642, 6.45], [4.758, 7.742, 8.471], [1.779, 10.016, 11.21], [7.336, 1.033, 12.248], [5.584, 0.648, 10.338], [5.079, 4.24, 12.661], [0.358, 5.767, 6.071], [0.316, 3.135, 9.966], [0.752, 9.043, 10.426], [5.62, 6.753, 7.533], [9.351, 6.058, 8.597], [1.934, 5.412, 10.341], [9.004, 4.942, 9.696], [4.083, 9.208, 6.056], [4.4, 5.527, 10.263], [1.717, 4.865, 11.839], [9.804, 0.37, 7.29], [9.655, 7.403, 9.394], [4.896, 7.964, 5.332], [0.142, 5.61, 7.692], [4.504, 1.344, 8.055], [8.165, 7.916, 16.375], [2.515, 3.494, 12.29], [0.369, 1.413, 7.995], [4.37, 0.25, 5.632], [2.423, 1.136, 16.438], [9.456, 5.36, 5.336], [9.691, 1.311, 13.395], [3.315, 7.041, 8.637], [8.832, 1.548, 11.97], [5.766, 0.727, 11.945], [8.207, 6.273, 7.483], [3.06, 4.377, 6.391], [7.349, 2.369, 7.079], [7.71, 9.842, 16.874], [9.886, 5.227, 24.612], [6.389, 8.034, 24.668], [8.25, 10.101, 20.496], [1.139, 9.185, 24.237], [9.888, 10.477, 24.613], [8.136, 3.934, 24.241], [1.375, 10.206, 12.757], [1.138, 7.715, 22.846], [1.136, 5.191, 22.654], [2.886, 5.227, 24.608], [9.485, 6.144, 17.921], [6.445, 9.149, 20.674], [2.888, 1.351, 23.138], [2.94, 8.248, 16.807], [8.14, 9.184, 24.241], [6.384, 2.784, 24.668], [6.387, 1.348, 23.143], [1.137, 3.935, 24.236], [8.135, 2.464, 22.855], [1.751, 0.098, 17.456], [2.888, 6.601, 23.138], [6.182, 7.708, 19.194], [4.646, 10.44, 22.655], [6.07, 6.511, 20.894], [2.888, 8.037, 24.663], [4.643, 5.191, 22.656], [4.638, 3.935, 24.238], [9.979, 10.224, 18.984], [3.13, 6.5, 21.012], [0.868, 0.104, 20.52], [8.138, 7.714, 22.852], [4.646, 3.645, 19.112], [1.002, 1.893, 19.212], [8.137, 5.188, 22.658], [8.64, 4.583, 20.614], [10.172, 7.784, 19.464], [3.013, 2.406, 19.331], [4.64, 7.715, 22.85], [9.885, 1.349, 23.141], [1.636, 8.753, 19.963], [4.14, 6.536, 18.534], [0.201, 8.29, 17.301], [6.482, 1.149, 20.98], [8.137, 10.439, 22.658], [6.434, 2.449, 19.246], [6.387, 5.225, 24.615], [6.64, 5.839, 18.322], [9.402, 0.896, 16.425], [0.839, 4.046, 14.579], [1.136, 10.44, 22.654], [4.8, 9.35, 15.778], [9.891, 8.036, 24.664], [4.809, 10.357, 20.569], [4.641, 9.185, 24.239], [1.135, 2.464, 22.847], [9.67, 1.592, 18.365], [9.885, 9.008, 21.078], [4.203, 8.679, 19.662], [7.685, 0.677, 18.597], [6.389, 6.598, 23.142], [4.638, 2.466, 22.849], [9.887, 6.6, 23.14], [6.388, 10.475, 24.617], [2.889, 10.478, 24.607], [9.696, 1.123, 21.05], [2.886, 2.787, 24.662], [6.571, 3.09, 17.299], [4.765, 4.996, 20.568], [2.86, 0.918, 20.903], [9.888, 2.786, 24.666], [9.594, 6.374, 20.774], [2.042, 9.565, 13.955], [6.322, 4.761, 16.951], [9.624, 7.12, 16.6], [3.417, 3.15, 14.591], [1.843, 2.861, 14.527], [2.758, 7.416, 19.613], [2.666, 3.849, 20.722], [2.317, 5.878, 15.873], [2.928, 2.573, 17.155], [1.234, 4.127, 21.376], [10.136, 0.301, 14.799], [5.906, 9.031, 17.565], [1.218, 5.65, 14.59], [1.473, 9.205, 16.726], [10.287, 3.796, 21.043], [1.497, 6.56, 18.92], [10.298, 6.534, 15.032], [3.514, 8.944, 13.951], [6.497, 10.26, 15.45], [7.264, 5.16, 15.743], [1.371, 1.621, 15.273], [9.037, 9.655, 14.691], [4.507, 4.785, 16.529], [3.747, 3.513, 16.111], [6.566, 3.918, 20.695], [4.695, 1.165, 19.065], [4.618, 1.646, 12.7], [8.177, 8.398, 19.056], [5.555, 4.316, 11.149], [4.975, 7.188, 15.805], [3.727, 6.659, 16.736], [3.768, 0.48, 15.852], [5.542, 9.746, 12.564]]}, "structure_after_r2SCAN": {"cell_angstrom": [10.5, 10.5, 30.0], "elements": "Si Si Si O O O O O Si O O O O O O O O O Si O Si O O O Si O O O O O Si O Si O O Si Si O Si Si Si O O O Si O O O Si O O Si O Si Si O O O O O O O O Si O O O Si Si O Si Si Hf O O Hf Hf O Hf O O O O O O Hf O Hf O Hf Hf O O Hf Hf O O O O Hf O O Hf O O O O Hf Hf Hf O Hf O O O O O Hf O O O O O Hf O Hf Hf O Hf O O O Hf O Hf O O O O O Hf O O O Be V V O Be V O O O Be V O V Be O O O O O O O O O Be O O O O Be O V O O", "tags": "101000110010010110110100101010110101100011110110011011010001100101011000122122212221121222221212122211121121112211112121112121221111222221211121111111111111111111111111111111111", "positions_angstrom": [[5.429, 6.538, 10.884], [5.356, 6.507, 5.951], [5.415, 1.875, 9.32], [4.18, 5.397, 5.79], [1.628, 4.806, 5.718], [1.114, 8.47, 7.885], [5.069, 3.061, 10.312], [1.705, 0.935, 10.29], [8.049, 5.33, 6.162], [6.78, 2.412, 8.615], [8.321, 3.322, 18.57], [6.089, 2.103, 6.099], [2.906, 4.525, 8.014], [3.224, 9.347, 11.179], [0.042, 10.028, 6.086], [8.556, 3.127, 11.522], [1.121, 9.529, 15.048], [6.75, 5.894, 5.357], [3.078, 5.572, 9.23], [4.71, 7.25, 12.178], [1.043, 8.726, 6.292], [5.553, 7.826, 9.866], [2.514, 9.02, 5.733], [9.442, 9.755, 8.419], [0.353, 1.585, 9.65], [4.476, 9.098, 7.637], [1.957, 5.936, 12.925], [7.927, 3.803, 6.671], [0.057, 4.728, 11.897], [8.487, 1.21, 6.868], [9.642, 4.029, 10.752], [9.583, 0.967, 10.549], [0.017, 8.71, 9.042], [6.606, 5.521, 11.077], [3.513, 2.834, 6.077], [4.174, 8.745, 12.34], [3.981, 3.11, 12.783], [0.571, 7.324, 5.632], [4.574, 1.642, 6.45], [4.758, 7.742, 8.471], [1.748, 10.061, 11.164], [7.294, 0.989, 12.186], [5.566, 0.556, 10.294], [5.132, 4.151, 12.65], [0.358, 5.767, 6.071], [0.262, 3.156, 9.944], [0.727, 9.067, 10.426], [5.62, 6.753, 7.533], [9.351, 6.058, 8.597], [1.809, 5.488, 10.228], [8.943, 4.955, 9.674], [4.083, 9.208, 6.056], [4.309, 5.48, 10.27], [1.665, 4.847, 11.689], [9.804, 0.37, 7.29], [9.668, 7.397, 9.402], [4.896, 7.964, 5.332], [0.142, 5.61, 7.692], [4.504, 1.344, 8.055], [7.98, 7.921, 15.928], [2.538, 3.5, 12.0], [0.369, 1.413, 7.995], [4.37, 0.25, 5.632], [2.475, 1.074, 16.168], [9.456, 5.36, 5.336], [9.706, 1.392, 13.188], [3.315, 7.041, 8.637], [8.76, 1.556, 11.845], [5.73, 0.677, 11.895], [8.207, 6.273, 7.483], [3.06, 4.377, 6.391], [7.349, 2.369, 7.079], [7.851, 9.906, 16.569], [9.728, 5.407, 24.065], [6.231, 8.214, 24.12], [8.097, 10.288, 19.998], [0.981, 9.365, 23.689], [9.73, 10.657, 24.066], [7.978, 4.114, 23.694], [1.326, 10.24, 12.709], [0.98, 7.895, 22.299], [0.978, 5.371, 22.107], [2.728, 5.407, 24.061], [9.252, 6.172, 17.608], [6.313, 9.301, 20.164], [2.73, 1.532, 22.591], [2.607, 8.053, 16.892], [7.982, 9.364, 23.694], [6.226, 2.964, 24.121], [6.229, 1.528, 22.596], [0.979, 4.115, 23.689], [7.977, 2.644, 22.307], [1.869, 0.074, 17.27], [2.73, 6.781, 22.591], [6.038, 7.868, 18.71], [4.488, 10.62, 22.108], [5.991, 6.658, 20.381], [2.73, 8.217, 24.116], [4.485, 5.372, 22.109], [4.48, 4.115, 23.691], [9.845, 10.387, 18.439], [3.009, 6.712, 20.478], [0.732, 0.253, 19.956], [7.98, 7.894, 22.305], [4.507, 3.766, 18.634], [0.871, 2.076, 18.69], [7.979, 5.368, 22.111], [8.438, 4.834, 20.023], [10.011, 7.931, 19.026], [2.876, 2.551, 18.893], [4.482, 7.896, 22.303], [9.727, 1.529, 22.594], [1.48, 8.874, 19.447], [4.065, 6.485, 18.204], [-0.062, 8.341, 16.917], [6.33, 1.3, 20.46], [7.979, 10.619, 22.111], [6.279, 2.606, 18.759], [6.229, 5.405, 24.068], [6.536, 5.954, 17.844], [9.421, 0.962, 16.042], [0.733, 3.959, 14.45], [0.978, 10.62, 22.107], [5.068, 9.539, 15.236], [9.733, 8.217, 24.117], [4.653, 10.473, 20.031], [4.483, 9.365, 23.692], [0.977, 2.644, 22.3], [9.526, 1.834, 17.949], [9.755, 9.222, 20.577], [4.101, 8.791, 19.122], [7.58, 0.861, 18.147], [6.231, 6.779, 22.595], [4.48, 2.646, 22.301], [9.729, 6.78, 22.592], [6.23, 10.655, 24.07], [2.731, 10.658, 24.059], [9.547, 1.327, 20.457], [2.728, 2.967, 24.115], [6.409, 3.226, 16.776], [4.607, 5.184, 20.022], [2.712, 1.052, 20.384], [9.73, 2.967, 24.118], [9.401, 6.608, 20.361], [2.018, 9.511, 13.846], [6.237, 4.902, 16.46], [9.4, 7.105, 16.232], [3.308, 3.141, 14.327], [1.765, 2.817, 14.351], [2.546, 7.534, 19.022], [2.496, 4.046, 20.202], [2.118, 5.887, 15.664], [2.888, 2.596, 16.773], [1.051, 4.388, 20.787], [10.21, 0.296, 14.492], [5.907, 9.202, 17.076], [1.062, 5.585, 14.382], [1.388, 9.192, 16.559], [10.11, 4.057, 20.42], [1.242, 6.577, 18.602], [10.109, 6.468, 14.711], [3.426, 8.879, 13.793], [6.75, 10.476, 15.083], [7.218, 5.307, 15.277], [1.397, 1.511, 15.007], [9.167, 9.606, 14.342], [4.385, 4.913, 16.076], [3.696, 3.555, 15.782], [6.415, 4.078, 20.191], [4.569, 1.3, 18.57], [4.537, 1.573, 12.587], [8.047, 8.592, 18.538], [5.686, 4.221, 11.193], [4.782, 7.4, 15.557], [3.605, 6.67, 16.448], [3.84, 0.472, 15.562], [5.469, 9.716, 12.628]]}, "run_times": ["melt and quench of 2 cells with the learned potential PET-MAD, 64 runs (177 atoms): 2,160 to 5,797 s each on 4 vCPUs (AMD EPYC, Intel Xeon).", "r²SCAN relaxation, 128 runs (177 atoms): 133 to 955 s each on 16 vCPUs (AMD EPYC, Intel Xeon).", "HSE06 single point, 4 runs (177 atoms): 702 to 1,275 s each on 16 vCPUs (AMD EPYC, Intel Xeon)."]}